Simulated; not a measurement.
{"formula": "CdCoSnO4", "space_group": "Imma", "property": "magnetic ground state among collinear orders", "method": {"name": "r²SCAN+U (U = 2.3 eV on Co)", "program": "dft", "known_error": "On oxides and halides with a U in our tests, it told rightly whether a magnet has a net moment or is an antiferromagnet in 158 of 184, missed measured ordered moments by 0.3 μB on average, and gave an order to 10 of 11 that really have none. Its competing phases and elements may have used any of our builds. Put on one zero, their energies agreed within 0.13 meV per atom in nine of ten, but about one magnetic run in fifty ended in another state."}, "notes": ["The moments are spins alone, and a site's is that within a sphere whose radius is about 0.4 of its atom's shortest bond.", "The values with spin–orbit coupling rest on a further run, with no atom moved and the spins started along c. All the others leave it out.", "In our tests on oxides, the gap in r²SCAN with a U missed measured ones by 0.5 eV on average, and was about as often too wide as too narrow."], "caution": "Some of these results are doubtful; see the notes after them.", "structure": {"cell": {"a": 6.206, "b": 6.37, "c": 9.064}, "sites": [["Cd", "4e", 0, 0.25, 0.6405], ["Co", "4c", 0.25, 0.25, 0.25], ["Sn", "4a", 0, 0, 0], ["O", "8h", 0, 0.0301, 0.2243], ["O", "8i", 0.2206, 0.25, 0.0069]], "relaxed_in": "r²SCAN+U (U = 2.3 eV on Co)", "starting_structure": "a calculated one from the Alexandria database"}, "values": {"magnetic_order": "antiferromagnetic", "kind_of_order_is_decided_in_this_method": true, "net_moment_μB_per_formula_unit": 0.0, "site_moments_μB": {"Co": [2.62, -2.62]}, "with_spin_orbit": {"sizes_of_spin_moments_μB": {"Co": 2.62}}, "without_it_on_the_same_k_points": {"sizes_of_spin_moments_μB": {"Co": 2.62}}, "list_of_orders": [{"order": "the ground state's order (spins opposed in all of the Co–Co pairs at 3.10 Å, none at 5.54 Å, all at 6.35 Å and none at 6.37 Å)", "energy_meV_per_magnetic_atom": -5.3}, {"order": "spins opposed in half of the Co–Co pairs at 3.10 Å, half at 5.54 Å, half at 6.35 Å and all at 6.37 Å", "energy_meV_per_magnetic_atom": -4.7}, {"order": "spins opposed in all of the Co–Co pairs at 3.10 Å, half at 5.54 Å, half at 6.35 Å and all at 6.37 Å", "energy_meV_per_magnetic_atom": -4.1}, {"order": "spins opposed in half of the Co–Co pairs at 3.10 Å, half at 5.54 Å, half at 6.35 Å and none at 6.37 Å", "energy_meV_per_magnetic_atom": -4.0}, {"order": "parallel spins", "energy_meV_per_magnetic_atom": 0}]}, "ground_state": {"method": "r²SCAN+U", "program": "dft", "energy_above_hull_meV_per_atom": 0}, "notes_on_the_results": {"notes": ["By their coarse meshes of k-points, the list's energies can be several meV off.", "Spins are opposed in all of the Co–Co pairs at 3.10 Å. The spins form alternating (100) layers, 3.1 Å apart.", "This is the lowest state found from nine collinear starts. The list's distances and energies, per Co, are from rougher runs with fewer k-points, on the structure relaxed from parallel spins. With the full k-points, and relaxed only where that promised a gain, this state lies 5.2 meV per Co below parallel spins. Relaxing this order promised next to no gain, so its structure is the one to which the parallel start relaxed. The list leaves out further states, from −3.6 up.", "The electrons with a U may settle in several states, and this is the lowest that a search found in this cell."]}}